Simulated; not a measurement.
{"formula": "SrMgP3O2N5", "space_group": "P2_1/c", "property": "point defect", "of": {"defect": "C on O's site", "site": ["O", "4e", 0.2125, 0.0917, 0.1298]}, "method": {"name": "HSE06 supercell at one k-point, with the atoms held where r²SCAN left them after a search in PBEsol, and corrected for its size", "program": "VASP 6.6.1, with our DFT code for the band gap and the permittivities, and pydefect 0.10.1 for the correction"}, "notes": ["Only the nearest neighbours are listed, so longer bonds may be left out.", "The remaining notes are on the crystal's structure and ground state.", "The gap in r²SCAN is typically 20 to 30% too narrow, by our tests."], "caution": "Some of these results are doubtful; see the notes after them.", "values": {"host_band_gap_eV": 5.62, "stable_charges": null, "transition_levels": [{"charges": "+2/+1", "above_valence_band_eV": 1.16, "below_conduction_band_eV": 4.45}, {"charges": "+1/-1", "above_valence_band_eV": null, "below_conduction_band_eV": null}, {"charges": "-1/-2", "above_valence_band_eV": 3.38, "below_conduction_band_eV": 2.24}]}, "structure": {"cell": {"a": 6.942, "b": 6.622, "c": 13.954, "beta": 118.42}, "sites": [["Sr", "4e", 0.0188, 0.2457, 0.3935], ["Mg", "4e", 0.4797, 0.0065, 0.115], ["P", "4e", 0.2242, 0.2406, 0.7102], ["P", "4e", 0.2408, 0.7245, 0.9116], ["P", "4e", 0.4366, 0.5172, 0.1195], ["O", "4e", 0.2125, 0.0917, 0.1298], ["O", "4e", 0.2788, 0.55, 0.4502], ["N", "4e", 0.0142, 0.6997, 0.7992], ["N", "4e", 0.2295, 0.5822, 0.0029], ["N", "4e", 0.3243, 0.0239, 0.6971], ["N", "4e", 0.3911, 0.2046, 0.3381], ["N", "4e", 0.4478, 0.6889, 0.8898]], "relaxed_in": "r²SCAN", "starting_structure": "a calculated one from the Materials Project"}, "ground_state": {"method": "r²SCAN", "program": "our DFT code", "energy_above_hull_meV_per_atom": 0, "magnetic_order": "none"}, "notes_on_the_results": {"notes": ["Charges from +2 to −2 were calculated, in a supercell of 96 atoms whose images lie 9.6 Å apart. There, at one mean-value k-point, away from Γ, VASP relaxed 17 defect structures with PBEsol, and then, with r²SCAN, the best at each charge that the defect held. A relaxation stops, often at its first step in the second functional, once it is predicted to gain under 4 meV more in the first or 8 meV in the second, and that gain is counted. One that runs out of steps may have up to 50 meV left. The size correction (after Kumagai and Oba) uses a static permittivity of 9.3 to 10.6 by axis. Of two sites it is on the one that is lowest at a charge of −2, by 0.73 eV in PBEsol. Its other charges were started only there, and on another site its levels may differ.", "VASP then ran HSE06 on five of the defect's structures and on the perfect cell, with the atoms held. Those are the states that were stable in r²SCAN or might become so, and the hybrid hasn't tested any other charge. The valence-band top is the perfect cell's highest level, moved by r²SCAN's step from its k-point to the true top, and the gap of 5.6 eV is HSE06's by our DFT code.", "The study in r²SCAN has these doubts. The closed shell at a charge of 0 came out unstable beside a stable open one, from whose structure it wasn't started. So a lower form or spin of it may have been missed, and its energy and levels aren't settled. The hybrid ran only on its structures, so a level beside a charge of 0 isn't settled here either.", "As the Fermi level rises through the gap, the defect's charge seems to go from +2 to +1, then −1, then −2. (+2/+1) lies 1.16 eV above the valence-band top and 4.45 eV below the conduction-band bottom. (+1/−1) isn't settled, and came out 1.93 eV above the valence-band top and 3.68 eV below the conduction-band bottom. It takes more than one electron at once (negative U), and there the charge 0 lies 0.29 eV higher. (−1/−2) lies 3.38 eV above the valence-band top and 2.24 eV below the conduction-band bottom.", "Counting from the valence-band top, the study from r²SCAN's energies, in the same gap, has (+2/+1) at 1.14 eV; (+1/−1) at 1.86 eV; (−1/−2) at 3.48 eV. Not all of that study's levels are settled.", "At a charge of −2, it has 1 P at 1.61 Å and 1 Mg at 2.05 Å, where O had 1 P at 1.55 Å and 1 Mg at 2.04 Å, and lies 0.3 Å off the site. At a charge of −1, with one unpaired electron and 71% of the atoms' spin on one C, it has 1 P at 1.67 Å and 1 Mg at 2.11 Å, where O had 1 P at 1.55 Å and 1 Mg at 2.04 Å, and lies 0.3 Å off the site. At a charge of +1, with one unpaired electron and 67% of the atoms' spin on one C, it has 1 N at 1.46 Å and 1 Mg at 2.09 Å, where O had 1 P at 1.55 Å and 1 Mg at 2.04 Å (of which 1 P is now 1.81 Å away), and lies 1.1 Å off the site. At a charge of +2, it has 1 N at 1.32 Å and 1 Mg at 2.09 Å, where O had 1 P at 1.55 Å and 1 Mg at 2.04 Å (of which 1 P is now 1.88 Å away), and lies 1.1 Å off the site, and one N atom has moved 0.7 Å towards the defect's site.", "HSE06 often makes so wide a gap too narrow, by a few tenths of an eV or, in the widest, by over 2 eV, so levels may lie further from one edge or both than is given, and one just inside the true gap may be missed."], "on_the_method": {"known_error": "Only two deep acceptors' levels were checked, which were 0.06 and 0.13 eV deeper than measured."}}, "run_times": {"this_property": ["Our DFT code, r²SCAN single point (48 atoms, 18 k-points): 12 s on 16 vCPUs (Intel Xeon).", "Our DFT code, HSE06 single point with band energies (48 atoms, 8 k-points, bands at 1 k-point): 92 s on 16 vCPUs (AMD EPYC).", "Our DFT code, r²SCAN single point with band energies (48 atoms, 36 k-points, bands at 4 k-points): 18 s on 16 vCPUs (Intel Xeon).", "Our DFT code, r²SCAN DFPT Γ-point phonons, permittivity and Born charges with their ground state (48 atoms, 18 k-points, further k-points of its own for the field's response): 2.3 min on 16 vCPUs (AMD EPYC).", "pydefect, finite-size charge corrections, 22 runs: 2 to 3 s each on 4 vCPUs (AMD EPYC), summing to 48 s.", "Its runs, timed or not, include those on the perfect crystal, and the semilocal search for the defect's structures."]}}